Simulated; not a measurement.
{"material": "amorphous Hf₀.₅Y₀.₅O₁.₀₇N₀.₄₆ on 4H-SiC", "family": "amorphous insulators on GaN and silicon carbide", "design": {"channel": "4H-SiC", "host": "Hf", "guest": "Y", "share": 0.5, "nitrogen": 0.3}, "what": "one periodic stack of amorphous Hf₀.₅Y₀.₅O₁.₀₇N₀.₄₆ and 4H-SiC(0001), with two interfaces", "formula": "Hf19Y19C120H24N21O47Si120", "method": "Quenched from the melt with the learned potential PET-MAD, and partly relaxed in r²SCAN with the channel's inner planes held. The barriers use this stack's line-up, HSE06 edges for the channel, and dielectric-dependent PBE0 edges for the vibrating glass. The channel is two mirrored halves, whose backs are capped with hydrogen and face each other across a gap.", "check_against_measurements": {"summary": "Barriers for holes were compared with 18 photoemission values from three groups, mostly of simple oxides on GaN. A change of insulator within one group's values was 0.63 eV off, against 1.03 eV for predicting no change, but among the metal oxides alone it was hardly better than predicting no change. Barriers for electrons failed the same check (1.6 eV off, no better than no change), and oxynitrides, the interface's own dipole and the other properties are unchecked.", "properties": {"barrier for holes": {"bar": "missed, with an error in a change of 0.63 eV, where 0.5 was allowed and predicting no change gives 1.03", "least_change_taken_as_resolved": "0.65 eV"}}, "failed": {"barrier for electrons": "an error in a change of 1.63 eV, against a bar of 0.50 and 1.60 for predicting no change"}}, "known_limit": "Against 12 measured cases on GaN and SiC, ten of this method's conduction edges were within about 0.8 eV, as often high as low. MgO's was about 3 eV too low, and that of an oxide of Al and Ti 1.5 eV too high. So a change in the barrier for electrons between insulators was no better than predicting none.", "caveats": ["By our own rule, a cell is partly crystallised if its cations' strongest Bragg peak is over half a perfect crystal's. Glassy ones have 0.15 to 0.4 of it, and some lie between.", "The hybrid's gaps of these glasses can miss those of real films by about 2 eV either way. Silica's is 9.9 eV against a measured 8.9 (Afanas'ev and Stesmans, 2000), and MgO's barriers on GaN are 2.3 eV for holes and 0.1 for electrons, against a measured 1.2 and 2.8 (Supardan and colleagues, 2019)."], "against_photoemission": "This very pair wasn't compared. In the check's Al₂Hf₂O₇ on 4H-SiC, the insulator's conduction edge over the channel's valence edge is 0.24 eV below one group's measured value, and the barrier for holes is 1.01 eV above one group's measured value. In the check's HfO₂ on 4H-SiC, the insulator's conduction edge over the channel's valence edge is 0.23 eV above one group's measured value, and the barrier for holes is 0.57 eV above one group's measured value. Nitrogen moves the valence edge, and this design may miss by another amount.", "quench_ps": 13.8, "partly_crystallised": false, "strongest_bragg_peak_of_the_cations": 0.307, "barriers_ev": {"electrons": -0.04, "holes": 1.08}, "r2scan_gap_at_one_k_point_ev": 1.419, "largest_force_left_ev_angstrom": 0.995, "structure_from_learned_potential": {"lattice_angstrom": [[9.228, 5.328, 0.0], [-9.228, 5.328, 0.0], [0.0, 0.0, 45.135]], "sites_fractional": [["Si", 0.9911, 0.4969, 0.6097], ["Si", 0.1584, 0.8321, 0.6101], ["Si", 0.0011, 0.0066, 0.6059], ["Si", 0.1645, 0.3368, 0.6055], ["Si", 0.3259, 0.6652, 0.6103], ["Si", 0.3328, 0.1758, 0.6086], ["Si", 0.5048, 0.5058, 0.6059], ["Si", 0.6664, 0.8356, 0.6084], ["Si", 0.4965, 0.001, 0.61], ["Si", 0.6638, 0.3361, 0.606], ["Si", 0.8329, 0.6688, 0.6055], ["Si", 0.8351, 0.1683, 0.6062], ["C", 0.1616, 0.6666, 0.5947], ["C", 0.3297, 0.0028, 0.5958], ["C", 0.1664, 0.1708, 0.5927], ["C", 0.3341, 0.5032, 0.594], ["C", 0.4977, 0.8335, 0.5955], ["C", 0.4987, 0.3364, 0.5925], ["C", 0.6677, 0.6723, 0.5928], ["C", 0.8309, 0.0001, 0.5931], ["C", 0.6653, 0.1672, 0.5943], ["C", 0.8302, 0.5015, 0.5927], ["C", 0.9983, 0.8372, 0.5934], ["C", 0.9982, 0.3353, 0.5929], ["Si", 0.1659, 0.6669, 0.5526], ["Si", 0.3326, 1.0, 0.5527], ["Si", 0.1669, 0.1672, 0.5511], ["Si", 0.3334, 0.501, 0.5517], ["Si", 0.4991, 0.8332, 0.5525], ["Si", 0.4995, 0.3335, 0.5511], ["Si", 0.6667, 0.6679, 0.551], ["Si", 0.8324, 0.9995, 0.5512], ["Si", 0.666, 0.1663, 0.5518], ["Si", 0.8334, 0.5004, 0.5512], ["Si", 0.0004, 0.834, 0.5514], ["Si", 0.9997, 0.3342, 0.5513], ["C", 0.1667, 0.5, 0.5375], ["C", 0.3333, 0.8333, 0.5375], ["C", 0.1667, 1.0, 0.5375], ["C", 0.3333, 0.3333, 0.5375], ["C", 0.5, 0.6667, 0.5375], ["C", 0.5, 0.1667, 0.5375], ["C", 0.6667, 0.5, 0.5375], ["C", 0.8333, 0.8333, 0.5375], ["C", 0.6667, 1.0, 0.5375], ["C", 0.8333, 0.3333, 0.5375], ["C", 0.0, 0.6667, 0.5375], ["C", 0.0, 0.1667, 0.5375], ["Si", 0.1667, 0.5, 0.4956], ["Si", 0.3333, 0.8333, 0.4956], ["Si", 0.1667, 1.0, 0.4956], ["Si", 0.3333, 0.3333, 0.4956], ["Si", 0.5, 0.6667, 0.4956], ["Si", 0.5, 0.1667, 0.4956], ["Si", 0.6667, 0.5, 0.4956], ["Si", 0.8333, 0.8333, 0.4956], ["Si", 0.6667, 1.0, 0.4956], ["Si", 0.8333, 0.3333, 0.4956], ["Si", 0.0, 0.6667, 0.4956], ["Si", 0.0, 0.1667, 0.4956], ["C", 0.1667, 0.6667, 0.4816], ["C", 0.3333, 0.0, 0.4816], ["C", 0.1667, 0.1667, 0.4816], ["C", 0.3333, 0.5, 0.4816], ["C", 0.5, 0.8333, 0.4816], ["C", 0.5, 0.3333, 0.4816], ["C", 0.6667, 0.6667, 0.4816], ["C", 0.8333, 0.0, 0.4816], ["C", 0.6667, 0.1667, 0.4816], ["C", 0.8333, 0.5, 0.4816], ["C", 0.0, 0.8333, 0.4816], ["C", 0.0, 0.3333, 0.4816], ["Si", 0.1667, 0.6667, 0.4398], ["Si", 0.3333, 0.0, 0.4398], ["Si", 0.1667, 0.1667, 0.4398], ["Si", 0.3333, 0.5, 0.4398], ["Si", 0.5, 0.8333, 0.4398], ["Si", 0.5, 0.3333, 0.4398], ["Si", 0.6667, 0.6667, 0.4398], ["Si", 0.8333, 0.0, 0.4398], ["Si", 0.6667, 0.1667, 0.4398], ["Si", 0.8333, 0.5, 0.4398], ["Si", 0.0, 0.8333, 0.4398], ["Si", 0.0, 0.3333, 0.4398], ["C", 1.0, 0.5, 0.426], ["C", 0.1667, 0.8333, 0.426], ["C", 0.0, 0.0, 0.426], ["C", 0.1667, 0.3333, 0.426], ["C", 0.3333, 0.6667, 0.426], ["C", 0.3333, 0.1667, 0.426], ["C", 0.5, 0.5, 0.426], ["C", 0.6667, 0.8333, 0.426], ["C", 0.5, 1.0, 0.426], ["C", 0.6667, 0.3333, 0.426], ["C", 0.8333, 0.6667, 0.426], ["C", 0.8333, 0.1667, 0.426], ["Si", 1.0, 0.5, 0.384], ["Si", 0.1667, 0.8333, 0.384], ["Si", 0.0, 0.0, 0.384], ["Si", 0.1667, 0.3333, 0.384], ["Si", 0.3333, 0.6667, 0.384], ["Si", 0.3333, 0.1667, 0.384], ["Si", 0.5, 0.5, 0.384], ["Si", 0.6667, 0.8333, 0.384], ["Si", 0.5, 1.0, 0.384], ["Si", 0.6667, 0.3333, 0.384], ["Si", 0.8333, 0.6667, 0.384], ["Si", 0.8333, 0.1667, 0.384], ["C", 0.1667, 0.6667, 0.37], ["C", 0.3333, 0.0, 0.37], ["C", 0.1667, 0.1667, 0.37], ["C", 0.3333, 0.5, 0.37], ["C", 0.5, 0.8333, 0.37], ["C", 0.5, 0.3333, 0.37], ["C", 0.6667, 0.6667, 0.37], ["C", 0.8333, 0.0, 0.37], ["C", 0.6667, 0.1667, 0.37], ["C", 0.8333, 0.5, 0.37], ["C", 0.0, 0.8333, 0.37], ["C", 0.0, 0.3333, 0.37], ["H", 0.1667, 0.6667, 0.3463], ["H", 0.3333, 0.0, 0.3463], ["H", 0.1667, 0.1667, 0.3463], ["H", 0.3333, 0.5, 0.3463], ["H", 0.5, 0.8333, 0.3463], ["H", 0.5, 0.3333, 0.3463], ["H", 0.6667, 0.6667, 0.3463], ["H", 0.8333, 0.0, 0.3463], ["H", 0.6667, 0.1667, 0.3463], ["H", 0.8333, 0.5, 0.3463], ["H", 0.0, 0.8333, 0.3463], ["H", 0.0, 0.3333, 0.3463], ["Si", 0.0065, 0.501, 0.9987], ["Si", 0.165, 0.8349, 0.9959], ["Si", 0.9993, 0.0036, 0.9981], ["Si", 0.1692, 0.3366, 0.9992], ["Si", 0.3367, 0.6673, 0.9994], ["Si", 0.3366, 0.1658, 0.9998], ["Si", 0.4988, 0.4968, 0.9994], ["Si", 0.6676, 0.8336, 0.9998], ["Si", 0.5016, 0.9982, 0.9997], ["Si", 0.6656, 0.3312, 0.0003], ["Si", 0.8313, 0.6619, 0.0009], ["Si", 0.8339, 0.1739, 0.0], ["C", 0.17, 0.6701, 0.0128], ["C", 0.3332, 0.9979, 0.0132], ["C", 0.1686, 0.1673, 0.0132], ["C", 0.3352, 0.5011, 0.0141], ["C", 0.502, 0.8327, 0.0141], ["C", 0.5002, 0.3332, 0.0144], ["C", 0.6662, 0.6657, 0.0137], ["C", 0.8326, 0.0027, 0.0133], ["C", 0.6656, 0.1656, 0.0148], ["C", 0.8363, 0.4988, 0.0142], ["C", 0.998, 0.8335, 0.0127], ["C", 0.0026, 0.3346, 0.0142], ["Si", 0.1672, 0.6676, 0.0548], ["Si", 0.3327, 0.999, 0.055], ["Si", 0.1669, 0.1666, 0.0551], ["Si", 0.3334, 0.5001, 0.0555], ["Si", 0.5003, 0.8332, 0.0556], ["Si", 0.5002, 0.3332, 0.0557], ["Si", 0.6665, 0.6666, 0.0556], ["Si", 0.8333, 0.0006, 0.0552], ["Si", 0.6663, 0.1669, 0.0559], ["Si", 0.8335, 0.4991, 0.0557], ["Si", 0.0002, 0.8336, 0.0548], ["Si", 0.0007, 0.3337, 0.0555], ["C", 0.1667, 0.5, 0.0696], ["C", 0.3333, 0.8333, 0.0696], ["C", 0.1667, 1.0, 0.0696], ["C", 0.3333, 0.3333, 0.0696], ["C", 0.5, 0.6667, 0.0696], ["C", 0.5, 0.1667, 0.0696], ["C", 0.6667, 0.5, 0.0696], ["C", 0.8333, 0.8333, 0.0696], ["C", 0.6667, 1.0, 0.0696], ["C", 0.8333, 0.3333, 0.0696], ["C", 0.0, 0.6667, 0.0696], ["C", 0.0, 0.1667, 0.0696], ["Si", 0.1667, 0.5, 0.1116], ["Si", 0.3333, 0.8333, 0.1116], ["Si", 0.1667, 1.0, 0.1116], ["Si", 0.3333, 0.3333, 0.1116], ["Si", 0.5, 0.6667, 0.1116], ["Si", 0.5, 0.1667, 0.1116], ["Si", 0.6667, 0.5, 0.1116], ["Si", 0.8333, 0.8333, 0.1116], ["Si", 0.6667, 1.0, 0.1116], ["Si", 0.8333, 0.3333, 0.1116], ["Si", 0.0, 0.6667, 0.1116], ["Si", 0.0, 0.1667, 0.1116], ["C", 0.1667, 0.6667, 0.1255], ["C", 0.3333, 0.0, 0.1255], ["C", 0.1667, 0.1667, 0.1255], ["C", 0.3333, 0.5, 0.1255], ["C", 0.5, 0.8333, 0.1255], ["C", 0.5, 0.3333, 0.1255], ["C", 0.6667, 0.6667, 0.1255], ["C", 0.8333, 0.0, 0.1255], ["C", 0.6667, 0.1667, 0.1255], ["C", 0.8333, 0.5, 0.1255], ["C", 0.0, 0.8333, 0.1255], ["C", 0.0, 0.3333, 0.1255], ["Si", 0.1667, 0.6667, 0.1674], ["Si", 0.3333, 0.0, 0.1674], ["Si", 0.1667, 0.1667, 0.1674], ["Si", 0.3333, 0.5, 0.1674], ["Si", 0.5, 0.8333, 0.1674], ["Si", 0.5, 0.3333, 0.1674], ["Si", 0.6667, 0.6667, 0.1674], ["Si", 0.8333, 0.0, 0.1674], ["Si", 0.6667, 0.1667, 0.1674], ["Si", 0.8333, 0.5, 0.1674], ["Si", 0.0, 0.8333, 0.1674], ["Si", 0.0, 0.3333, 0.1674], ["C", 1.0, 0.5, 0.1812], ["C", 0.1667, 0.8333, 0.1812], ["C", 0.0, 0.0, 0.1812], ["C", 0.1667, 0.3333, 0.1812], ["C", 0.3333, 0.6667, 0.1812], ["C", 0.3333, 0.1667, 0.1812], ["C", 0.5, 0.5, 0.1812], ["C", 0.6667, 0.8333, 0.1812], ["C", 0.5, 1.0, 0.1812], ["C", 0.6667, 0.3333, 0.1812], ["C", 0.8333, 0.6667, 0.1812], ["C", 0.8333, 0.1667, 0.1812], ["Si", 1.0, 0.5, 0.2231], ["Si", 0.1667, 0.8333, 0.2231], ["Si", 0.0, 0.0, 0.2231], ["Si", 0.1667, 0.3333, 0.2231], ["Si", 0.3333, 0.6667, 0.2231], ["Si", 0.3333, 0.1667, 0.2231], ["Si", 0.5, 0.5, 0.2231], ["Si", 0.6667, 0.8333, 0.2231], ["Si", 0.5, 1.0, 0.2231], ["Si", 0.6667, 0.3333, 0.2231], ["Si", 0.8333, 0.6667, 0.2231], ["Si", 0.8333, 0.1667, 0.2231], ["C", 0.1667, 0.6667, 0.2371], ["C", 0.3333, 0.0, 0.2371], ["C", 0.1667, 0.1667, 0.2371], ["C", 0.3333, 0.5, 0.2371], ["C", 0.5, 0.8333, 0.2371], ["C", 0.5, 0.3333, 0.2371], ["C", 0.6667, 0.6667, 0.2371], ["C", 0.8333, 0.0, 0.2371], ["C", 0.6667, 0.1667, 0.2371], ["C", 0.8333, 0.5, 0.2371], ["C", 0.0, 0.8333, 0.2371], ["C", 0.0, 0.3333, 0.2371], ["H", 0.1667, 0.6667, 0.2608], ["H", 0.3333, 0.0, 0.2608], ["H", 0.1667, 0.1667, 0.2608], ["H", 0.3333, 0.5, 0.2608], ["H", 0.5, 0.8333, 0.2608], ["H", 0.5, 0.3333, 0.2608], ["H", 0.6667, 0.6667, 0.2608], ["H", 0.8333, 0.0, 0.2608], ["H", 0.6667, 0.1667, 0.2608], ["H", 0.8333, 0.5, 0.2608], ["H", 0.0, 0.8333, 0.2608], ["H", 0.0, 0.3333, 0.2608], ["O", 0.9991, 0.0201, 0.6427], ["O", 0.7202, 0.7034, 0.9055], ["N", 0.9918, 0.0126, 0.9605], ["Y", 0.7019, 0.1935, 0.6718], ["O", 0.0523, 0.9305, 0.7502], ["O", 0.2102, 0.3909, 0.8289], ["Hf", 0.8422, 0.3433, 0.7383], ["O", 0.0417, 0.374, 0.8812], ["O", 0.3201, 0.8309, 0.697], ["Y", 0.0859, 0.1991, 0.8611], ["Y", 0.7085, 0.4853, 0.8067], ["Y", 0.992, 0.7067, 0.7467], ["O", 0.2277, 0.7742, 0.7536], ["O", 0.9482, 0.6161, 0.9131], ["Hf", 0.0226, 0.6537, 0.839], ["O", 0.5134, 0.4361, 0.697], ["O", 0.1867, 0.2519, 0.7684], ["O", 0.1638, 0.3349, 0.6426], ["O", 0.4391, 0.6544, 0.7072], ["Hf", 0.794, 0.0176, 0.7274], ["O", 0.8948, 0.2388, 0.7032], ["O", 0.8488, 0.157, 0.7607], ["N", 0.0069, 0.4973, 0.9613], ["O", 0.6607, 0.0059, 0.8979], ["N", 0.8448, 0.4607, 0.8456], ["Y", 0.9591, 0.8183, 0.9347], ["Hf", 0.5952, 0.6405, 0.7268], ["N", 0.9424, 0.763, 0.8609], ["Hf", 0.241, 0.5149, 0.8683], ["O", 0.3284, 0.9081, 0.8982], ["N", 0.6198, 0.9864, 0.7053], ["N", 0.7749, 0.6892, 0.7013], ["O", 0.6886, 0.8285, 0.7505], ["O", 0.5246, 0.515, 0.6426], ["Y", 0.0211, 0.2772, 0.7929], ["N", 0.9915, 0.0232, 0.8962], ["Hf", 0.4193, 0.0998, 0.8192], ["Y", 0.8094, 0.0259, 0.9367], ["Hf", 0.8556, 0.8441, 0.669], ["Hf", 0.4775, 0.8781, 0.8758], ["N", 0.6789, 0.3446, 0.9064], ["N", 0.1557, 0.8369, 0.9584], ["N", 0.9696, 0.4821, 0.6468], ["O", 0.5129, 0.9996, 0.964], ["O", 0.8493, 0.163, 0.6428], ["N", 0.377, 0.6788, 0.8963], ["O", 0.6672, 0.8302, 0.9628], ["Y", 0.7877, 0.2475, 0.8663], ["O", 0.4973, 0.4643, 0.7517], ["O", 0.6789, 0.8368, 0.6468], ["Hf", 0.4308, 0.3081, 0.8741], ["O", 0.0474, 0.5812, 0.7115], ["O", 0.4978, 0.493, 0.9636], ["O", 0.0285, 0.6796, 0.7963], ["Hf", 0.4824, 0.8254, 0.6738], ["Y", 0.5131, 0.6492, 0.9335], ["Hf", 0.0097, 0.1942, 0.6733], ["Y", 0.794, 0.8548, 0.8686], ["O", 0.5504, 0.1133, 0.8512], ["O", 0.45, 0.9528, 0.7902], ["O", 0.6566, 0.3392, 0.6423], ["Y", 0.1833, 0.9624, 0.8737], ["N", 0.135, 0.8247, 0.6482], ["Y", 0.4416, 0.9758, 0.7381], ["O", 0.5933, 0.841, 0.8442], ["Y", 0.3886, 0.4345, 0.7966], ["O", 0.8162, 0.636, 0.9642], ["N", 0.4996, 0.0015, 0.6483], ["N", 0.59, 0.485, 0.8542], ["N", 0.3335, 0.2031, 0.6464], ["O", 0.177, 0.3447, 0.9636], ["Y", 0.2334, 0.5812, 0.7365], ["O", 0.5034, 0.2873, 0.7954], ["N", 0.2918, 0.1646, 0.844], ["O", 0.8255, 0.1877, 0.9641], ["Hf", 0.1278, 0.6468, 0.6681], ["N", 0.3164, 0.6592, 0.6484], ["Y", 0.1873, 0.1929, 0.9359], ["Hf", 0.3482, 0.3732, 0.6667], ["O", 0.2113, 0.6471, 0.8405], ["O", 0.6285, 0.197, 0.7504], ["Hf", 0.545, 0.3162, 0.7339], ["O", 0.8251, 0.6714, 0.6424], ["Hf", 0.2657, 0.7575, 0.7966], ["Y", 0.4796, 0.1196, 0.9313], ["O", 0.3496, 0.6707, 0.9631], ["O", 0.6224, 0.6258, 0.8004], ["Hf", 0.1611, 0.1217, 0.7335], ["O", 0.0338, 0.4409, 0.7627], ["N", 0.3614, 0.6406, 0.783], ["O", 0.1935, 0.2941, 0.7002], ["O", 0.8968, 0.1559, 0.8353], ["Hf", 0.7007, 0.4997, 0.6734], ["Y", 0.1887, 0.6806, 0.9337], ["Hf", 0.7634, 0.543, 0.8807], ["O", 0.7891, 0.4885, 0.7591], ["Hf", 0.8234, 0.4625, 0.9443], ["O", 0.3503, 0.1723, 0.9636], ["Y", 0.5893, 0.8033, 0.7961], ["Y", 0.3112, 0.012, 0.6711], ["N", 0.7158, 0.3663, 0.7034], ["O", 0.2516, 0.8952, 0.8311], ["N", 0.3534, 0.1274, 0.7222], ["O", 0.3264, 0.1489, 0.9051], ["O", 0.2919, 0.3679, 0.8891], ["N", 0.9542, 0.0164, 0.7004]]}, "structure_after_r2scan": {"lattice_angstrom": [[9.228, 5.328, 0.0], [-9.228, 5.328, 0.0], [0.0, 0.0, 45.135]], "sites_fractional": [["Si", 0.9861, 0.4982, 0.6101], ["Si", 0.1521, 0.8321, 0.6105], ["Si", 0.9979, 0.0065, 0.6051], ["Si", 0.1662, 0.3375, 0.6065], ["Si", 0.3237, 0.6638, 0.6089], ["Si", 0.3311, 0.1743, 0.6087], ["Si", 0.4977, 0.5052, 0.6051], ["Si", 0.6663, 0.8333, 0.6083], ["Si", 0.4973, 0.9974, 0.6097], ["Si", 0.6599, 0.3323, 0.6065], ["Si", 0.8239, 0.6639, 0.6043], ["Si", 0.8368, 0.1685, 0.6065], ["C", 0.1575, 0.6671, 0.5952], ["C", 0.3279, 0.0004, 0.5964], ["C", 0.1652, 0.1703, 0.5927], ["C", 0.3292, 0.5022, 0.5926], ["C", 0.4965, 0.8312, 0.5948], ["C", 0.4968, 0.3356, 0.5928], ["C", 0.663, 0.6698, 0.5918], ["C", 0.8292, 0.0, 0.5928], ["C", 0.6651, 0.1659, 0.5944], ["C", 0.8262, 0.4984, 0.5925], ["C", 0.9934, 0.835, 0.5934], ["C", 0.9989, 0.3378, 0.5939], ["Si", 0.1647, 0.6667, 0.5526], ["Si", 0.332, 0.9994, 0.5528], ["Si", 0.167, 0.1676, 0.5512], ["Si", 0.3322, 0.5005, 0.5513], ["Si", 0.4994, 0.8326, 0.5523], ["Si", 0.4993, 0.3333, 0.5513], ["Si", 0.6658, 0.6675, 0.5507], ["Si", 0.832, 0.9995, 0.5512], ["Si", 0.6663, 0.1661, 0.5519], ["Si", 0.8324, 0.4992, 0.5512], ["Si", 0.9996, 0.8337, 0.5513], ["Si", 0.0002, 0.3351, 0.5518], ["C", 0.1667, 0.5, 0.5375], ["C", 0.3333, 0.8333, 0.5375], ["C", 0.1667, 1.0, 0.5375], ["C", 0.3333, 0.3333, 0.5375], ["C", 0.5, 0.6667, 0.5375], ["C", 0.5, 0.1667, 0.5375], ["C", 0.6667, 0.5, 0.5375], ["C", 0.8333, 0.8333, 0.5375], ["C", 0.6667, 1.0, 0.5375], ["C", 0.8333, 0.3333, 0.5375], ["C", 0.0, 0.6667, 0.5375], ["C", 0.0, 0.1667, 0.5375], ["Si", 0.1667, 0.5, 0.4956], ["Si", 0.3333, 0.8333, 0.4956], ["Si", 0.1667, 1.0, 0.4956], ["Si", 0.3333, 0.3333, 0.4956], ["Si", 0.5, 0.6667, 0.4956], ["Si", 0.5, 0.1667, 0.4956], ["Si", 0.6667, 0.5, 0.4956], ["Si", 0.8333, 0.8333, 0.4956], ["Si", 0.6667, 1.0, 0.4956], ["Si", 0.8333, 0.3333, 0.4956], ["Si", 0.0, 0.6667, 0.4956], ["Si", 0.0, 0.1667, 0.4956], ["C", 0.1667, 0.6667, 0.4816], ["C", 0.3333, 0.0, 0.4816], ["C", 0.1667, 0.1667, 0.4816], ["C", 0.3333, 0.5, 0.4816], ["C", 0.5, 0.8333, 0.4816], ["C", 0.5, 0.3333, 0.4816], ["C", 0.6667, 0.6667, 0.4816], ["C", 0.8333, 0.0, 0.4816], ["C", 0.6667, 0.1667, 0.4816], ["C", 0.8333, 0.5, 0.4816], ["C", 0.0, 0.8333, 0.4816], ["C", 0.0, 0.3333, 0.4816], ["Si", 0.1667, 0.6667, 0.4398], ["Si", 0.3333, 0.0, 0.4398], ["Si", 0.1667, 0.1667, 0.4398], ["Si", 0.3333, 0.5, 0.4398], ["Si", 0.5, 0.8333, 0.4398], ["Si", 0.5, 0.3333, 0.4398], ["Si", 0.6667, 0.6667, 0.4398], ["Si", 0.8333, 0.0, 0.4398], ["Si", 0.6667, 0.1667, 0.4398], ["Si", 0.8333, 0.5, 0.4398], ["Si", 0.0, 0.8333, 0.4398], ["Si", 0.0, 0.3333, 0.4398], ["C", 1.0, 0.5, 0.426], ["C", 0.1667, 0.8333, 0.426], ["C", 0.0, 0.0, 0.426], ["C", 0.1667, 0.3333, 0.426], ["C", 0.3333, 0.6667, 0.426], ["C", 0.3333, 0.1667, 0.426], ["C", 0.5, 0.5, 0.426], ["C", 0.6667, 0.8333, 0.426], ["C", 0.5, 1.0, 0.426], ["C", 0.6667, 0.3333, 0.426], ["C", 0.8333, 0.6667, 0.426], ["C", 0.8333, 0.1667, 0.426], ["Si", 1.0, 0.5, 0.384], ["Si", 0.1667, 0.8333, 0.384], ["Si", 0.0, 0.0, 0.384], ["Si", 0.1667, 0.3333, 0.384], ["Si", 0.3333, 0.6667, 0.384], ["Si", 0.3333, 0.1667, 0.384], ["Si", 0.5, 0.5, 0.384], ["Si", 0.6667, 0.8333, 0.384], ["Si", 0.5, 1.0, 0.384], ["Si", 0.6667, 0.3333, 0.384], ["Si", 0.8333, 0.6667, 0.384], ["Si", 0.8333, 0.1667, 0.384], ["C", 0.1667, 0.6667, 0.37], ["C", 0.3333, 0.0, 0.37], ["C", 0.1667, 0.1667, 0.37], ["C", 0.3333, 0.5, 0.37], ["C", 0.5, 0.8333, 0.37], ["C", 0.5, 0.3333, 0.37], ["C", 0.6667, 0.6667, 0.37], ["C", 0.8333, 0.0, 0.37], ["C", 0.6667, 0.1667, 0.37], ["C", 0.8333, 0.5, 0.37], ["C", 0.0, 0.8333, 0.37], ["C", 0.0, 0.3333, 0.37], ["H", 0.1667, 0.6667, 0.3463], ["H", 0.3333, 0.0, 0.3463], ["H", 0.1667, 0.1667, 0.3463], ["H", 0.3333, 0.5, 0.3463], ["H", 0.5, 0.8333, 0.3463], ["H", 0.5, 0.3333, 0.3463], ["H", 0.6667, 0.6667, 0.3463], ["H", 0.8333, 0.0, 0.3463], ["H", 0.6667, 0.1667, 0.3463], ["H", 0.8333, 0.5, 0.3463], ["H", 0.0, 0.8333, 0.3463], ["H", 0.0, 0.3333, 0.3463], ["Si", 0.0055, 0.4965, 0.998], ["Si", 0.1671, 0.8312, 0.9957], ["Si", 0.9998, 0.0023, 0.9976], ["Si", 0.1695, 0.3351, 0.999], ["Si", 0.3376, 0.6659, 0.9987], ["Si", 0.3319, 0.1636, 0.0005], ["Si", 0.4997, 0.4981, 0.9989], ["Si", 0.6677, 0.8317, 0.9998], ["Si", 0.5065, 0.9982, 0.0004], ["Si", 0.6654, 0.3303, 0.0091], ["Si", 0.8307, 0.6626, 1.0], ["Si", 0.8376, 0.1734, 0.0002], ["C", 0.1691, 0.6665, 0.0121], ["C", 0.3351, 0.9973, 0.0127], ["C", 0.1671, 0.1662, 0.0136], ["C", 0.3359, 0.5001, 0.0137], ["C", 0.5022, 0.8311, 0.014], ["C", 0.4989, 0.3321, 0.0142], ["C", 0.6668, 0.6646, 0.0135], ["C", 0.8328, 0.0012, 0.0131], ["C", 0.6686, 0.1661, 0.0154], ["C", 0.8355, 0.4981, 0.0135], ["C", 0.9997, 0.8316, 0.0118], ["C", 0.0038, 0.3341, 0.0142], ["Si", 0.1675, 0.6667, 0.0545], ["Si", 0.3324, 0.998, 0.0549], ["Si", 0.1658, 0.166, 0.0552], ["Si", 0.3337, 0.5004, 0.0552], ["Si", 0.4997, 0.8322, 0.0556], ["Si", 0.4987, 0.3331, 0.0567], ["Si", 0.6665, 0.667, 0.0555], ["Si", 0.8337, 0.0003, 0.0551], ["Si", 0.6668, 0.1657, 0.0572], ["Si", 0.8346, 0.5002, 0.0566], ["Si", 0.0003, 0.8336, 0.0545], ["Si", 0.0016, 0.3337, 0.0555], ["C", 0.1667, 0.5, 0.0696], ["C", 0.3333, 0.8333, 0.0696], ["C", 0.1667, 1.0, 0.0696], ["C", 0.3333, 0.3333, 0.0696], ["C", 0.5, 0.6667, 0.0696], ["C", 0.5, 0.1667, 0.0696], ["C", 0.6667, 0.5, 0.0696], ["C", 0.8333, 0.8333, 0.0696], ["C", 0.6667, 1.0, 0.0696], ["C", 0.8333, 0.3333, 0.0696], ["C", 0.0, 0.6667, 0.0696], ["C", 0.0, 0.1667, 0.0696], ["Si", 0.1667, 0.5, 0.1116], ["Si", 0.3333, 0.8333, 0.1116], ["Si", 0.1667, 1.0, 0.1116], ["Si", 0.3333, 0.3333, 0.1116], ["Si", 0.5, 0.6667, 0.1116], ["Si", 0.5, 0.1667, 0.1116], ["Si", 0.6667, 0.5, 0.1116], ["Si", 0.8333, 0.8333, 0.1116], ["Si", 0.6667, 1.0, 0.1116], ["Si", 0.8333, 0.3333, 0.1116], ["Si", 0.0, 0.6667, 0.1116], ["Si", 0.0, 0.1667, 0.1116], ["C", 0.1667, 0.6667, 0.1255], ["C", 0.3333, 0.0, 0.1255], ["C", 0.1667, 0.1667, 0.1255], ["C", 0.3333, 0.5, 0.1255], ["C", 0.5, 0.8333, 0.1255], ["C", 0.5, 0.3333, 0.1255], ["C", 0.6667, 0.6667, 0.1255], ["C", 0.8333, 0.0, 0.1255], ["C", 0.6667, 0.1667, 0.1255], ["C", 0.8333, 0.5, 0.1255], ["C", 0.0, 0.8333, 0.1255], ["C", 0.0, 0.3333, 0.1255], ["Si", 0.1667, 0.6667, 0.1674], ["Si", 0.3333, 0.0, 0.1674], ["Si", 0.1667, 0.1667, 0.1674], ["Si", 0.3333, 0.5, 0.1674], ["Si", 0.5, 0.8333, 0.1674], ["Si", 0.5, 0.3333, 0.1674], ["Si", 0.6667, 0.6667, 0.1674], ["Si", 0.8333, 0.0, 0.1674], ["Si", 0.6667, 0.1667, 0.1674], ["Si", 0.8333, 0.5, 0.1674], ["Si", 0.0, 0.8333, 0.1674], ["Si", 0.0, 0.3333, 0.1674], ["C", 1.0, 0.5, 0.1812], ["C", 0.1667, 0.8333, 0.1812], ["C", 0.0, 0.0, 0.1812], ["C", 0.1667, 0.3333, 0.1812], ["C", 0.3333, 0.6667, 0.1812], ["C", 0.3333, 0.1667, 0.1812], ["C", 0.5, 0.5, 0.1812], ["C", 0.6667, 0.8333, 0.1812], ["C", 0.5, 1.0, 0.1812], ["C", 0.6667, 0.3333, 0.1812], ["C", 0.8333, 0.6667, 0.1812], ["C", 0.8333, 0.1667, 0.1812], ["Si", 1.0, 0.5, 0.2231], ["Si", 0.1667, 0.8333, 0.2231], ["Si", 0.0, 0.0, 0.2231], ["Si", 0.1667, 0.3333, 0.2231], ["Si", 0.3333, 0.6667, 0.2231], ["Si", 0.3333, 0.1667, 0.2231], ["Si", 0.5, 0.5, 0.2231], ["Si", 0.6667, 0.8333, 0.2231], ["Si", 0.5, 1.0, 0.2231], ["Si", 0.6667, 0.3333, 0.2231], ["Si", 0.8333, 0.6667, 0.2231], ["Si", 0.8333, 0.1667, 0.2231], ["C", 0.1667, 0.6667, 0.2371], ["C", 0.3333, 0.0, 0.2371], ["C", 0.1667, 0.1667, 0.2371], ["C", 0.3333, 0.5, 0.2371], ["C", 0.5, 0.8333, 0.2371], ["C", 0.5, 0.3333, 0.2371], ["C", 0.6667, 0.6667, 0.2371], ["C", 0.8333, 0.0, 0.2371], ["C", 0.6667, 0.1667, 0.2371], ["C", 0.8333, 0.5, 0.2371], ["C", 0.0, 0.8333, 0.2371], ["C", 0.0, 0.3333, 0.2371], ["H", 0.1667, 0.6667, 0.2608], ["H", 0.3333, 0.0, 0.2608], ["H", 0.1667, 0.1667, 0.2608], ["H", 0.3333, 0.5, 0.2608], ["H", 0.5, 0.8333, 0.2608], ["H", 0.5, 0.3333, 0.2608], ["H", 0.6667, 0.6667, 0.2608], ["H", 0.8333, 0.0, 0.2608], ["H", 0.6667, 0.1667, 0.2608], ["H", 0.8333, 0.5, 0.2608], ["H", 0.0, 0.8333, 0.2608], ["H", 0.0, 0.3333, 0.2608], ["O", 0.9987, 0.0205, 0.6418], ["O", 0.7295, 0.6979, 0.9044], ["N", 0.9935, 0.0087, 0.9599], ["Y", 0.7021, 0.163, 0.6723], ["O", 0.0858, 0.9152, 0.7491], ["O", 0.2175, 0.3645, 0.8275], ["Hf", 0.8458, 0.308, 0.7392], ["O", 0.0548, 0.364, 0.8805], ["O", 0.3256, 0.8228, 0.6949], ["Y", 0.097, 0.1836, 0.8613], ["Y", 0.72, 0.4644, 0.8036], ["Y", 0.0051, 0.684, 0.7445], ["O", 0.2391, 0.7403, 0.752], ["O", 0.9577, 0.6169, 0.9119], ["Hf", 0.0334, 0.6489, 0.8369], ["O", 0.5543, 0.4306, 0.6936], ["O", 0.2002, 0.234, 0.7678], ["O", 0.176, 0.3379, 0.6435], ["O", 0.4529, 0.6299, 0.7033], ["Hf", 0.8054, 0.9917, 0.7259], ["O", 0.8982, 0.2089, 0.7034], ["O", 0.853, 0.1195, 0.761], ["N", 0.997, 0.4911, 0.9605], ["O", 0.6608, 0.9539, 0.897], ["N", 0.8541, 0.4549, 0.8436], ["Y", 0.9594, 0.8207, 0.9326], ["Hf", 0.616, 0.6172, 0.7215], ["N", 0.9456, 0.7585, 0.8577], ["Hf", 0.254, 0.4972, 0.866], ["O", 0.312, 0.8698, 0.8981], ["N", 0.6244, 0.9589, 0.7048], ["N", 0.82, 0.6774, 0.7007], ["O", 0.7022, 0.7993, 0.7474], ["O", 0.4983, 0.5197, 0.6409], ["Y", 0.0297, 0.2471, 0.7928], ["N", 0.9945, 0.0134, 0.8971], ["Hf", 0.4296, 0.0788, 0.8196], ["Y", 0.8058, 0.0235, 0.9376], ["Hf", 0.9039, 0.8342, 0.6679], ["Hf", 0.4781, 0.8589, 0.8739], ["N", 0.6945, 0.3532, 0.9022], ["N", 0.1708, 0.8336, 0.9572], ["N", 0.9578, 0.4983, 0.6482], ["O", 0.5363, 0.0093, 0.9652], ["O", 0.8634, 0.1707, 0.6429], ["N", 0.3776, 0.6594, 0.895], ["O", 0.6691, 0.8256, 0.9629], ["Y", 0.8008, 0.2526, 0.8666], ["O", 0.5154, 0.4514, 0.7492], ["O", 0.6785, 0.8331, 0.6458], ["Hf", 0.4476, 0.287, 0.876], ["O", 0.066, 0.5615, 0.7099], ["O", 0.5021, 0.4906, 0.9631], ["O", 0.0403, 0.667, 0.7944], ["Hf", 0.4931, 0.8081, 0.6715], ["Y", 0.5224, 0.6485, 0.9321], ["Hf", 0.0258, 0.186, 0.6729], ["Y", 0.7972, 0.8619, 0.8679], ["O", 0.5626, 0.0983, 0.8519], ["O", 0.4519, 0.9317, 0.7889], ["O", 0.6554, 0.3268, 0.6431], ["Y", 0.1842, 0.9442, 0.8725], ["N", 0.117, 0.8258, 0.6505], ["Y", 0.4426, 0.953, 0.7368], ["O", 0.5832, 0.8166, 0.8419], ["Y", 0.4013, 0.4098, 0.7965], ["O", 0.8165, 0.635, 0.9633], ["N", 0.5034, 0.9902, 0.6477], ["N", 0.5837, 0.4644, 0.8525], ["N", 0.3338, 0.1966, 0.6464], ["O", 0.1744, 0.3422, 0.9633], ["Y", 0.2428, 0.5409, 0.7359], ["O", 0.5125, 0.2649, 0.7951], ["N", 0.3071, 0.1462, 0.8448], ["O", 0.8294, 0.1893, 0.9646], ["Hf", 0.141, 0.6518, 0.6689], ["N", 0.3103, 0.6582, 0.6468], ["Y", 0.1885, 0.1972, 0.9339], ["Hf", 0.3711, 0.3704, 0.6688], ["O", 0.2072, 0.6148, 0.8378], ["O", 0.632, 0.1727, 0.7501], ["Hf", 0.5629, 0.3024, 0.7315], ["O", 0.808, 0.6582, 0.6406], ["Hf", 0.2779, 0.7321, 0.7951], ["Y", 0.3788, 0.016, 0.9385], ["O", 0.351, 0.6691, 0.9623], ["O", 0.6343, 0.6046, 0.799], ["Hf", 0.1746, 0.1058, 0.7323], ["O", 0.0419, 0.4083, 0.7621], ["N", 0.3741, 0.6162, 0.7818], ["O", 0.2059, 0.2957, 0.7012], ["O", 0.9024, 0.1262, 0.8367], ["Hf", 0.7739, 0.4915, 0.6723], ["Y", 0.1821, 0.6509, 0.9311], ["Hf", 0.7649, 0.5448, 0.8764], ["O", 0.8018, 0.4633, 0.7579], ["Hf", 0.8251, 0.4704, 0.9399], ["O", 0.338, 0.1693, 0.9644], ["Y", 0.603, 0.7792, 0.7933], ["Y", 0.3231, 0.0102, 0.6702], ["N", 0.7363, 0.3395, 0.7035], ["O", 0.2657, 0.8715, 0.8329], ["N", 0.3695, 0.1191, 0.7187], ["O", 0.3177, 0.1231, 0.9061], ["O", 0.3028, 0.35, 0.889], ["N", 0.9808, 0.0066, 0.7003]]}, "definitions": "The barrier for holes is the channel's valence edge less the insulator's, and that for electrons is the insulator's conduction edge less the channel's. By our own rule, the glass's valence edge passes over one filled level for every 20 anions, which in oxides usually puts it 0.2 to 0.7 eV under the highest, and with nitrogen can put it further. Its conduction edge passes over up to as many empty levels that are spread over fewer than ten atoms.", "run_times": ["r²SCAN and HSE06 on the channel's crystal (8 atoms): 8 s on 16 vCPUs (Intel Xeon).", "melt, quench and vibrations of the glass with PET-MAD, 6 runs (101 atoms): 1,711 to 2,421 s each on 4 vCPUs (AMD EPYC).", "r²SCAN relaxation of the glass in the DFT code, 6 runs (101 atoms): 161 to 929 s each on 16 vCPUs (AMD EPYC, Intel Xeon).", "levels of the glass in the DFT code, once with HSE06 and twice with dielectric-dependent PBE0, 6 runs (101 atoms): 604 to 1,437 s each on 16 vCPUs (AMD EPYC, Intel Xeon).", "melt and quench of the insulator on the channel with PET-MAD, 10 runs (274 atoms): 1,039 to 1,547 s each on 16 vCPUs (AMD EPYC).", "r²SCAN relaxation of the stack in the DFT code, 10 runs (370 atoms): 258 to 1,204 s each on 16 vCPUs (Intel Xeon)."]}